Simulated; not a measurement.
{"material": "HfO2 with Al on 6.25% of the cation sites and Nb on 6.25% of the cation sites, stress-free", "series": ["Fluorite oxides with 2 Al on cation sites and 2 Nb on cation sites, in a cell of 32 formula units, stress-free: the host changes", "HfO2 with n Al on cation sites and n Nb on cation sites, in a cell of 32 formula units, stress-free: the number n changes", "HfO2 with 2 X on cation sites and 2 Nb on cation sites, in a cell of 32 formula units, stress-free: the element X changes", "HfO2 with 2 Al on cation sites and 2 X on cation sites, in a cell of 32 formula units, stress-free: the element X changes"], "method": "Plane-wave PAW DFT in our DFT code, with static nuclei, in a neutral periodic cell of 32 formula units, Hf28Al2Nb2O64. Structures were searched with the learned potential PET-MAD, which also proposed the steps, and relaxed on r²SCAN+rVV10's forces at the k-point (¼, ¼, ¼). Values in r²SCAN, PBEsol and LDA are each relaxed again in that functional, on its own lattice, and HSE06's are single points on the r²SCAN+rVV10 structures. Energies, gaps and charges are taken on four k-points that include Γ, after a search for lower electronic states, which also tries spin in the main method, and in the others if the gap is narrow. A gap is between the last filled and the first empty level there, a defect's included. The smooth cutoff is centred at 570 eV, or 510 eV in HSE06. The cell's edges are free and its angles held, but for the monoclinic phase's own. The polar phase's long axis is a, its polar and spacer layers alternate along b, and its polar axis is c. Space groups are those of the pure oxides. Each phase was tested for a plateau by relaxing its atoms further, towards 0.001 eV/Å, and then its cell if they moved, and any fall of over 0.5 meV per formula unit was kept. The cations are in one fixed quasi-random arrangement. Coordinations are Hoppe's effective ones, with their weighted bond lengths. The search for the tetragonal phase leans against forms in which Hf and Zr lose their eighth bond, and of two searches for a sevenfold phase, one that keeps it whole is preferred to one that half collapses. Two cells' levels are lined up by the mean electrostatic potential at their O atoms. There is no vibrational, surface or interface energy.", "known_errors": ["The checks against measurements give mean differences, for r²SCAN+rVV10 unless another method is named. Our marks were set beforehand. A value's is in brackets, and changes between compositions or stresses have to be within 50% of their size, with 80% going the right way.", "The polar phase's lattice constants, against measured ones of HfO2 with Ce, Y or Zr and of ZrO2: 0.6% off on 16 values (mark 1%). This met our marks.", "The HSE06 gap, against a film of Hf0.5Zr0.5O2: 6% too high on 1 value (mark 10%). This met our marks.", "The tetragonal phase's energy over the monoclinic's at 0 K, against the heats of that change in hot HfO2 and ZrO2: 28% too high on 2 values (mark 30%); the change is 98% off. This missed our marks.", "Whether the dopants with which one lab found a high remanent polarisation (Y, La, Sr, Ba, Nd, Sm and Er) favour polar over monoclinic HfO2, at 6.25%, more than those with a low one (Al, Ga, In, Mg, Co and Ni): 42 of 42 pairs go the right way. This met our marks. The order within either group wasn't tested.", "Which way HfO2's phases move with more Y, Sr, Ba, Mg or Ce, against experiment: 5 of 6 go the right way. This met our marks. The wrong one is Mg's.", "Other dopants weren't checked, nor the effects of vacancies or strain.", "VASP's r²SCAN+rVV10 differs by 6% on 23 energies (of 36 meV per formula unit on average).", "In undoped crystals, on 33 energies (of 47 meV per formula unit on average), the differences from the RPA are 6% for r²SCAN+rVV10, 33% for r²SCAN, 13% for PBEsol, 35% for LDA and 50% for HSE06.", "A doped cell's stress-free phases are searched twice, the second time harder. So a lower form may remain.", "Another quasi-random arrangement of the dopants changed 84 energies between phases by 24% on average, and 28 meV per formula unit at most."], "doubts": ["Some of these results are doubtful; see the notes after them."], "energy_over_the_polar_phase_meV_per_formula_unit": {"monoclinic (P2₁/c)": {"r²SCAN+rVV10": -45.1, "r²SCAN": -61.0, "PBEsol": -60.2, "LDA": -50.7, "HSE06": -69.4, "methods_agree_on_the_sign": "yes"}, "antipolar orthorhombic (Pbca)": {"r²SCAN+rVV10": 0.6, "r²SCAN": 7.2, "PBEsol": 1.5, "LDA": -2.4, "HSE06": 10.6, "methods_agree_on_the_sign": "no"}, "tetragonal (P4₂/nmc)": {"r²SCAN+rVV10": 26.7, "r²SCAN": 18.9, "PBEsol": 24.3, "LDA": 29.0, "HSE06": 15.4, "methods_agree_on_the_sign": "yes"}, "non-polar orthorhombic (Pbcn)": {"r²SCAN+rVV10": 27.3, "r²SCAN": -11.8, "PBEsol": 28.1, "LDA": 81.6, "HSE06": -33.7, "methods_agree_on_the_sign": "no"}}, "lowest_of_these": {"r²SCAN+rVV10": "monoclinic", "r²SCAN": "monoclinic", "PBEsol": "monoclinic", "LDA": "monoclinic", "HSE06": "monoclinic"}, "r²SCAN+rVV10_over_the_polar_phase_in_two_other_quasi_random_arrangements_searched_once_meV_per_formula_unit": [{"monoclinic": -52.2, "antipolar": -11.3, "tetragonal": 22.8, "Pbcn": 20.1}, {"monoclinic": -39.9, "antipolar": 3.5, "tetragonal": 30.6, "Pbcn": 26.3}], "changes": {"from": "HfO2, stress-free", "the monoclinic (P2₁/c) phase's energy over the polar phase's, in meV per formula unit": {"r²SCAN+rVV10": -0.9, "r²SCAN": 0.7, "PBEsol": 0.6, "LDA": -1.1, "HSE06": -0.1, "methods_agree_on_the_sign": "too close to tell"}, "the antipolar orthorhombic (Pbca) phase's energy over the polar phase's, in meV per formula unit": {"r²SCAN+rVV10": 20.4, "r²SCAN": 23.2, "PBEsol": 18.2, "LDA": 16.2, "HSE06": 24.0, "methods_agree_on_the_sign": "yes"}, "the tetragonal (P4₂/nmc) phase's energy over the polar phase's, in meV per formula unit": {"r²SCAN+rVV10": -54.6, "r²SCAN": -63.8, "PBEsol": -51.0, "LDA": -39.3, "HSE06": -61.8, "methods_agree_on_the_sign": "yes"}, "the non-polar orthorhombic (Pbcn) phase's energy over the polar phase's, in meV per formula unit": {"r²SCAN+rVV10": -38.6, "r²SCAN": -32.2, "PBEsol": -34.5, "LDA": -41.4, "HSE06": -29.6, "methods_agree_on_the_sign": "yes"}, "the polar phase's gap, in eV": {"r²SCAN+rVV10": -1.4, "r²SCAN": -1.39, "PBEsol": -1.21, "LDA": -1.19, "HSE06": -1.43, "methods_agree_on_the_sign": "yes"}, "the polar phase's last filled and first empty levels, in eV": {"HSE06": [0.11, -1.33]}}, "phases": {"polar orthorhombic (Pca2₁)": {"search": "PET-MAD relaxed 51 starts, of which 51 kept this phase, and r²SCAN+rVV10 refined 2.", "r²SCAN+rVV10": {"a_b_c_A": [5.235, 4.979, 5.021], "volume_per_cation_site_A3": 32.72, "by_element": {"Al": {"coordination": 5.7, "bond_A": 1.963, "bader_charge_e": 2.6}, "Hf": {"coordination": 6.7, "bond_A": 2.124, "bader_charge_e": 2.73}, "Nb": {"coordination": 6.4, "bond_A": 2.033, "bader_charge_e": 2.88}, "O": {"coordination": 3.3, "bond_A": 2.105, "bader_charge_e": -1.36}}, "mean_anion_shifts_from_fluorite_A": {"tetragonal_along_a": 0.373, "polar_along_c": 0.259, "antipolar_along_c": 0.284}, "rms_shift_from_the_pure_phase_A": 0.1}, "r²SCAN": {"a_b_c_A": [5.257, 4.991, 5.036]}, "PBEsol": {"a_b_c_A": [5.23, 4.98, 5.019]}, "LDA": {"a_b_c_A": [5.179, 4.941, 4.975]}, "gap_eV": {"r²SCAN+rVV10": 3.58, "r²SCAN": 3.59, "PBEsol": 3.17, "LDA": 3.18, "HSE06": 4.71}}, "monoclinic (P2₁/c)": {"search": "PET-MAD relaxed 51 starts, of which 51 kept this phase, and r²SCAN+rVV10 refined 2.", "r²SCAN+rVV10": {"a_b_c_A": [5.272, 5.067, 5.124], "angles_deg": [90.0, 90.0, 98.9], "volume_per_cation_site_A3": 33.81, "by_element": {"Al": {"coordination": 5.4, "bond_A": 1.946, "bader_charge_e": 2.6}, "Hf": {"coordination": 6.6, "bond_A": 2.119, "bader_charge_e": 2.72}, "Nb": {"coordination": 6.5, "bond_A": 2.037, "bader_charge_e": 2.89}, "O": {"coordination": 3.3, "bond_A": 2.104, "bader_charge_e": -1.36}}}, "r²SCAN": {"a_b_c_A": [5.298, 5.086, 5.125], "angles_deg": [90.0, 90.0, 99.0]}, "PBEsol": {"a_b_c_A": [5.27, 5.069, 5.126], "angles_deg": [90.0, 90.0, 99.2]}, "LDA": {"a_b_c_A": [5.213, 5.022, 5.092], "angles_deg": [90.0, 90.0, 99.2]}, "gap_eV": {"r²SCAN+rVV10": 3.44, "r²SCAN": 3.46, "PBEsol": 3.03, "LDA": 3.04, "HSE06": 4.54}, "last_filled_and_first_empty_levels'_shifts_from_the_polar_phase_eV": {"HSE06": [0.05, -0.12]}}, "antipolar orthorhombic (Pbca)": {"search": "PET-MAD relaxed 51 starts, of which 51 kept this phase, and r²SCAN+rVV10 refined 2.", "r²SCAN+rVV10": {"a_b_c_A": [5.189, 4.959, 5.026], "volume_per_cation_site_A3": 32.33, "by_element": {"Al": {"coordination": 5.3, "bond_A": 1.97, "bader_charge_e": 2.6}, "Hf": {"coordination": 6.8, "bond_A": 2.13, "bader_charge_e": 2.73}, "Nb": {"coordination": 6.6, "bond_A": 2.045, "bader_charge_e": 2.88}, "O": {"coordination": 3.4, "bond_A": 2.111, "bader_charge_e": -1.36}}}, "r²SCAN": {"a_b_c_A": [5.199, 4.974, 5.041]}, "PBEsol": {"a_b_c_A": [5.188, 4.959, 5.023]}, "LDA": {"a_b_c_A": [5.147, 4.918, 4.977]}, "gap_eV": {"r²SCAN+rVV10": 3.5, "r²SCAN": 3.48, "PBEsol": 3.11, "LDA": 3.12, "HSE06": 4.61}, "last_filled_and_first_empty_levels'_shifts_from_the_polar_phase_eV": {"HSE06": [-0.06, -0.15]}}, "tetragonal (P4₂/nmc)": {"search": "PET-MAD relaxed 51 starts, of which 51 kept this phase, and r²SCAN+rVV10 refined 4.", "r²SCAN+rVV10": {"a_b_c_A": [5.219, 5.025, 5.057], "volume_per_cation_site_A3": 33.16, "by_element": {"Al": {"coordination": 4.0, "bond_A": 1.8, "bader_charge_e": 2.59}, "Hf": {"coordination": 6.3, "bond_A": 2.114, "bader_charge_e": 2.73}, "Nb": {"coordination": 6.0, "bond_A": 2.019, "bader_charge_e": 2.88}, "O": {"coordination": 3.0, "bond_A": 2.085, "bader_charge_e": -1.37}}, "rms_shift_from_the_pure_phase_A": 0.31, "share_of_Hf_and_Zr_with_eight_bonds_of_those_that_vacancies_allow": 0.39}, "r²SCAN": {"a_b_c_A": [5.248, 5.042, 5.081]}, "PBEsol": {"a_b_c_A": [5.219, 5.031, 5.071]}, "LDA": {"a_b_c_A": [5.141, 4.982, 5.007]}, "gap_eV": {"r²SCAN+rVV10": 3.63, "r²SCAN": 3.66, "PBEsol": 3.21, "LDA": 3.09, "HSE06": 4.74}, "last_filled_and_first_empty_levels'_shifts_from_the_polar_phase_eV": {"HSE06": [-0.17, -0.14]}}, "non-polar orthorhombic (Pbcn)": {"search": "PET-MAD relaxed 51 starts, of which 51 kept this phase, and r²SCAN+rVV10 refined 2.", "r²SCAN+rVV10": {"a_b_c_A": [5.669, 4.869, 5.159], "volume_per_cation_site_A3": 35.6, "by_element": {"Al": {"coordination": 5.8, "bond_A": 1.953, "bader_charge_e": 2.6}, "Hf": {"coordination": 5.8, "bond_A": 2.077, "bader_charge_e": 2.74}, "Nb": {"coordination": 5.6, "bond_A": 1.981, "bader_charge_e": 2.9}, "O": {"coordination": 2.9, "bond_A": 2.06, "bader_charge_e": -1.37}}}, "r²SCAN": {"a_b_c_A": [5.701, 4.87, 5.178]}, "PBEsol": {"a_b_c_A": [5.674, 4.871, 5.157]}, "LDA": {"a_b_c_A": [5.596, 4.851, 5.103]}, "gap_eV": {"r²SCAN+rVV10": 3.93, "r²SCAN": 3.92, "PBEsol": 3.52, "LDA": 3.56, "HSE06": 5.04}, "last_filled_and_first_empty_levels'_shifts_from_the_polar_phase_eV": {"HSE06": [-0.27, 0.06]}}}, "r²SCAN+rVV10_structure_of_the_polar_phase": {"cell_A": [[10.469, 0.0, 0.0], [0.0, 9.958, 0.0], [0.0, 0.0, 10.043]], "fractional_positions": {"Al": "0.0303 0.9971 0.0159; 0.5352 0.4947 0.5132", "Hf": "0.0180 0.0119 0.4957; 0.9834 0.2361 0.2418; 0.9831 0.2365 0.7518; 0.0138 0.5108 0.0002; 0.0102 0.5074 0.5013; 0.9821 0.7449 0.2523; 0.9829 0.7494 0.7555; 0.2362 0.0101 0.2478; 0.2290 0.0078 0.7534; 0.2608 0.2395 0.9974; 0.2690 0.2481 0.4998; 0.2309 0.5067 0.7479; 0.2686 0.7440 0.9941; 0.2623 0.7407 0.4986; 0.5107 0.0076 0.0028; 0.5139 0.0099 0.4960; 0.4864 0.2501 0.2563; 0.4829 0.2424 0.7494; 0.5165 0.5104 0.9943; 0.4829 0.7374 0.2508; 0.7340 0.0103 0.2450; 0.7326 0.0105 0.7526; 0.7647 0.2410 0.9988; 0.7678 0.2412 0.4980; 0.7289 0.5087 0.2528; 0.7363 0.5083 0.7487; 0.7697 0.7504 0.0018; 0.7626 0.7425 0.5012", "Nb": "0.2306 0.5102 0.2479; 0.4841 0.7337 0.7371", "O": "0.1346 0.1414 0.1232; 0.1186 0.1488 0.3729; 0.1353 0.1461 0.6250; 0.1065 0.1358 0.8794; 0.0671 0.4125 0.1813; 0.1843 0.4155 0.4231; 0.0662 0.4080 0.6775; 0.1816 0.4107 0.9278; 0.1401 0.6427 0.1285; 0.1063 0.6420 0.3755; 0.1354 0.6432 0.6252; 0.1154 0.6465 0.8767; 0.0679 0.9098 0.1786; 0.1839 0.9099 0.4252; 0.0695 0.9083 0.6732; 0.1791 0.9109 0.9342; 0.3846 0.1169 0.1277; 0.3676 0.1119 0.3765; 0.3835 0.1015 0.6266; 0.3601 0.1056 0.8768; 0.3104 0.3502 0.1850; 0.4368 0.3558 0.4352; 0.3151 0.3391 0.6813; 0.4298 0.3420 0.9300; 0.3818 0.6022 0.1185; 0.3418 0.6190 0.3564; 0.3982 0.6040 0.6079; 0.3684 0.6067 0.8632; 0.3219 0.8467 0.1679; 0.4297 0.8423 0.4275; 0.3177 0.8303 0.6856; 0.4349 0.8382 0.9177; 0.6340 0.1458 0.1248; 0.6169 0.1461 0.3740; 0.6328 0.1397 0.6246; 0.6062 0.1433 0.8764; 0.5657 0.4112 0.1734; 0.6807 0.4092 0.4335; 0.5679 0.4091 0.6780; 0.6832 0.4130 0.9268; 0.6338 0.6475 0.1230; 0.5999 0.6313 0.3795; 0.6330 0.6408 0.6238; 0.6110 0.6516 0.8675; 0.5647 0.9105 0.1816; 0.6810 0.9097 0.4283; 0.5611 0.8962 0.6783; 0.6810 0.9148 0.9337; 0.8920 0.0987 0.1090; 0.8679 0.1046 0.3675; 0.8848 0.1031 0.6196; 0.8499 0.1225 0.8613; 0.8157 0.3378 0.1816; 0.9338 0.3387 0.4258; 0.8184 0.3426 0.6741; 0.9323 0.3455 0.9292; 0.8855 0.6068 0.1274; 0.8583 0.6071 0.3773; 0.8850 0.6090 0.6278; 0.8644 0.6129 0.8775; 0.8142 0.8386 0.1842; 0.9318 0.8413 0.4319; 0.8131 0.8402 0.6827; 0.9355 0.8576 0.9339"}}, "notes_on_the_results": {"doubts": ["The cell that is listed as tetragonal is so only on average. It has distorted with the cell's own period, and only 39% of the Hf and Zr that could have eight bonds keep them. An undistorted tetragonal phase would lie higher."]}, "run_times": ["one phase's search with PET-MAD, and its r²SCAN+rVV10 relaxations in our DFT code, 20 runs (96 atoms): 161 to 1,104 s each on 8 vCPUs (AMD EPYC).", "tighter r²SCAN+rVV10 relaxations of the phases in our DFT code, 15 runs (96 atoms): 64 to 336 s each on 8 vCPUs (AMD EPYC, Intel Xeon).", "r²SCAN+rVV10 single points in our DFT code, with a search for lower electronic states and Bader charges (96 atoms): 1,348 s on 16 vCPUs (AMD EPYC).", "the phases, bands and saddle relaxed again in r²SCAN, in our DFT code, with steps from PET-MAD (96 atoms): 2,940 s on 8 vCPUs (AMD EPYC).", "tighter r²SCAN relaxations of the phases in our DFT code (96 atoms): 523 s on 8 vCPUs (Intel Xeon).", "r²SCAN single points in our DFT code, with a search for lower electronic states (96 atoms): 466 s on 16 vCPUs (AMD EPYC).", "the phases, bands and saddle relaxed again in PBEsol, in our DFT code, with steps from PET-MAD (96 atoms): 2,011 s on 8 vCPUs (AMD EPYC).", "tighter PBEsol relaxations of the phases in our DFT code (96 atoms): 252 s on 8 vCPUs (Intel Xeon).", "PBEsol single points in our DFT code, with a search for lower electronic states (96 atoms): 184 s on 16 vCPUs (Intel Xeon).", "the phases, bands and saddle relaxed again in LDA, in our DFT code, with steps from PET-MAD (96 atoms): 2,109 s on 8 vCPUs (AMD EPYC).", "tighter LDA relaxations of the phases in our DFT code (96 atoms): 231 s on 8 vCPUs (AMD EPYC).", "LDA single points in our DFT code, with a search for lower electronic states (96 atoms): 183 s on 16 vCPUs (AMD EPYC).", "HSE06 single points in our DFT code, with a search for lower electronic states (96 atoms): 94 s on one H200.", "r²SCAN+rVV10 single points in our DFT code, with a search for lower electronic states, 2 runs (96 atoms): 199 to 277 s each on 16 vCPUs (AMD EPYC).", "HSE06 single points in our DFT code, with a search for lower electronic states (96 atoms): 93 s on one H100."]}